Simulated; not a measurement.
{"formula": "HfRh", "space_group": "Pm-3m", "property": "sound speeds, the Debye temperature, and rough estimates of the thermal conductivity", "method": {"name": "Christoffel's equation for sound, starting from the crystal as relaxed in LAK", "program": "VASP 6.6.1", "in_general": "The elastic constants, from strained cells in the ground state's own method, give the speeds and the Debye temperature. Cahill's model gives the conductivity of a glass, and Slack's formula a rough one for the crystal, with no scattering calculated and the anharmonicity guessed from Poisson's ratio. In our test on 51 measured crystals, with r²SCAN's elastic constants, Slack's was typically off by a factor of 2.6, either way. The ground state's own program gives the stresses. Our own scripts fit the elastic constants to them, and apply the published formulas."}, "structure": {"cell": {"a": 3.295}, "sites": [["Hf", "1a", 0, 0, 0], ["Rh", "1b", 0.5, 0.5, 0.5]], "relaxed_in": "LAK", "starting_structure": "a measured one from the Crystallography Open Database"}, "values": {"longitudinal_sound_speed_of_a_polycrystal_in_km/s": null, "shear_sound_speed_of_a_polycrystal_in_km/s": null, "Debye_mean_of_the_sound_speeds_in_km/s": null, "highest_sound_speed_in_any_direction_in_km/s": null, "lowest_sound_speed_in_any_direction_in_km/s": null, "acoustic_impedance_of_a_polycrystal_in_MRayl": null, "Debye_temperature_from_the_elastic_constants_in_K": null, "least_lattice_thermal_conductivity_at_300_K_by_Cahill's_model_in_W/(m_K)": null, "lattice_thermal_conductivity_at_300_K_by_Slack's_formula_in_W/(m_K)": null}, "notes_on_the_results": {"notes": ["Sound, from the elastic constants by VASP's LAK: there are no speeds to give.", "Elastic constants in GPa (atoms relaxed under strains of about 2%): C₁₁ = 175, C₁₂ = 177, C₄₄ = 53.9.", "No moduli are given, since a strain in the proportions ε₁ = ε₂ = −0.5, ε₃ = 1 costs too little to tell whether the crystal is mechanically stable."]}, "run_times": {"this_calculation": ["The learned potential PET-OMat, finite-difference Hessian to precondition DFT's relaxation, 2 runs (2 atoms): 1 s each on 4 vCPUs (AMD EPYC).", "VASP, LAK relaxation in a fixed cell for the elastic constants (2 atoms, 25×25×25 k-mesh, 1 step): 2.3 min on 32 vCPUs (AMD EPYC).", "VASP, LAK relaxation in a fixed cell for the elastic constants (2 atoms, 25×25×25 k-mesh, 1 step): 5.5 min on 16 vCPUs (AMD EPYC).", "Together these used 2.7 vCPU-hours."]}}